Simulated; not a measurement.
{"formula": "Y2MgInC", "space_group": "P4/mmm", "property": "plasma frequency and Fermi velocity", "method": {"name": "r²SCAN", "program": "The DFT code and BoltzTraP2 26.3.1", "known_error": "In our tests on 28 metals, its plasma frequencies missed the measured ones by 13% in the median and were mostly too high, most of all in the magnets Fe and FeSn, at 1.7 and 2.6 times the measured."}, "notes": ["BoltzTraP2 interpolated the bands from 189 irreducible k-points. The sums over the Fermi surface are at 300 K, without spin–orbit coupling. The plasma frequency is Drude's, unscreened. All electrons are taken to have one mean free path λ, which isn't calculated. Correlations that make electrons heavier are left out."], "structure": {"cell": {"a": 4.952, "c": 4.425}, "sites": [["Y", "2e", 0, 0.5, 0.5], ["Mg", "1a", 0, 0, 0], ["In", "1c", 0.5, 0.5, 0], ["C", "1b", 0, 0, 0.5]], "relaxed_in": "r²SCAN", "starting_structure": "a calculated one from the Alexandria database"}, "values": {"plasma_frequency_eV": 3.89, "rms_fermi_velocity_1e5_m_per_s": 4.65, "resistivity_times_mean_free_path_1e-16_ohm_m2": 15.8, "lowest_plasma_frequency_eV": 3.57, "highest_plasma_frequency_eV": 4.46, "resistivity_times_mean_free_path_along_best_axis_1e-16_ohm_m2": 11.8, "resistivity_times_mean_free_path_along_worst_axis_1e-16_ohm_m2": 19.1}, "ground_state": {"method": "r²SCAN", "program": "dft", "energy_above_hull_meV_per_atom": 71, "magnetic_order": "none"}, "notes_on_the_results": {"notes": ["The plasma frequency is 3.57 eV in the ab plane and 4.46 along c, with a root mean square of 3.89. On their own k-mesh, these sums have 0.58 states per eV and atom at the Fermi level.", "The resistivity times λ is 19.1 × 10⁻¹⁶ Ω m² in the ab plane and 11.8 along c, with a harmonic mean of 15.8."]}, "run_times": {"this_property": ["r²SCAN single point with band energies, 3 runs (5 atoms, 384 k-points): from 9 s (bands at 80 k-points) to 14 s (bands at 320 k-points) on 4 vCPUs (AMD EPYC), summing to 34 s.", "BoltzTraP2, band interpolation and Boltzmann transport, 2 runs (5 atoms, 3 bands): 3 s (80 irreducible k-points) and 4 s (189 irreducible k-points) on 4 vCPUs (AMD EPYC).", "Together these used 2.7 vCPU-minutes."]}}